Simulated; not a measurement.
{"formula": "Mg3Ag5Sn", "space_group": "P6_3/mcm", "property": "Bader charges", "method": {"name": "r²SCAN, with Bader's analysis of the density", "program": "our DFT code", "known_error": "In our tests on over 100 crystals, our DFT code's and VASP's mean charges of an element differed by 0.01 e in the median, and by about 0.3 e at most, in perchlorates, where our DFT code's match a calculation with all the electrons."}, "notes": ["Sites are numbered by element in the order of the structure's list, and are given only where an element's atoms differ by 0.05 e or more.", "A Bader charge is not an oxidation state: in a salt it's usually smaller, and in an alloy it also counts how the atoms share the space.", "Our own script averages the atoms' charges, and gives any maximum of the density on a bond between two like atoms of a non-metal or metalloid to those atoms.", "Electrons between the atoms, as in an electride, count as an atom's unless the density has a maximum there.", "The values leave out spin–orbit coupling."], "values": {"mean_charges_e": {"Mg": 1.57, "Ag": -0.86, "Sn": -0.39}, "charges_of_unlike_sites_e": {"Ag1": -0.65, "Ag2": -1.0}, "mean_basin_volumes_Å3": {"Mg": 6.3, "Ag": 24.7, "Sn": 25.4}}, "structure": {"cell": {"a": 8.19, "c": 5.789}, "sites": [["Mg", "6g", 0.3539, 0, 0.25], ["Ag", "4d", "1/3", "2/3", 0], ["Ag", "6g", 0.6754, 0, 0.25], ["Sn", "2b", 0, 0, 0]], "relaxed_in": "r²SCAN", "starting_structure": "a calculated one from the Alexandria database"}, "ground_state": {"method": "r²SCAN", "program": "our DFT code", "energy_above_hull_meV_per_atom": 77, "magnetic_order": "none"}, "run_times": {"this_property": ["Our DFT code, r²SCAN single point with Bader charges (18 atoms, 324 k-points): 74 s on 4 vCPUs (Intel Xeon)."]}}